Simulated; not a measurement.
{"title": "On bare hexagonal La₂O₃(0001), one La atom takes 1 hfac", "sort": "removal by an acid", "process": "A model of a step in thermal atomic layer etching. Materials and reagents are varied systematically, so this pair needn't be a known or workable etch.", "surface": "bare hexagonal La₂O₃(0001). The reacting atom is one of the top La atoms, chosen for its low coordination. It starts with 6 O as neighbours.", "notation": "Each energy is that of its equation's right side less the left, so it's negative where energy is released. What isn't in square brackets is a gas. hfac is hexafluoroacetylacetonate.", "series": [{"series": "On oxides, a metal atom takes 1 hfac", "what_changes": "the surface", "here": "bare hexagonal La₂O₃(0001)"}, {"series": "On bare hexagonal La₂O₃(0001), one La atom takes 1 of an anionic ligand", "what_changes": "the ligand", "here": "hfac"}, {"series": "On bare hexagonal La₂O₃(0001), one La atom takes one hfac after another", "what_changes": "their number", "here": 1}], "method": {"slab": "The slab was cut from the bulk crystal, with 2 layers of five planes, of which the lowest is held. Its back is bare and relaxed. For this record DFT relaxed all but the 45 held atoms of the slab's 90 (La₃₆O₅₄), in a periodic cell of 11.79 by 11.79 Å at 120° (1.20 nm²) that is 30 Å high.", "dft": "Plane-wave PAW DFT in our DFT code, with a cutoff of 570 eV (around which the plane waves fade out), a 2×2 mesh of k-points shifted from Γ by 0.5 and 0.5 of a step, Gaussian smearing of 0.02 eV and a dipole correction. Each gas is one molecule in a box, at the same cutoff. Structures were converged on r²SCAN+rVV10's own forces, to 0.03 eV/Å unless a doubt says otherwise, by our optimiser, in which a learned potential only chooses the next point. Each energy is then a single point with a search for lower electronic states, magnetic ones included. The values in HSE06-D3(BJ), rev-vdW-DF2, RPBE and ωB97M-V are such single points on r²SCAN+rVV10's structures, and not those methods' own minima or saddles. RPBE has no dispersion term, so can put a state that dispersion binds, as it does a large adsorbed molecule, far too high.", "search": "Each changed surface was searched with the potential PET-MAD-S 1.6, learned from r²SCAN without spin, with D3(BJ) added, in 432 relaxations from random starts, short hot dynamics, ligands placed anew, hops of anions and hops of protons. Only forms in which every ligand is whole and bonded to the reacting atom, and no other metal atom has moved by over 1.6 Å, were counted. Those counts include a deeper search, from new starts and with more moves of anions, for the surface with 1 hfac on its La atom and 1 H on its O atoms. Molecules' shapes and spins were searched with the learned potential OrbMol-v2. DFT relaxed the lowest one or few of each, and its own lowest is given. A lower form may exist."}, "known_errors": ["This sort missed our check against whether acetylacetone etches oxide powders continuously, a little or not at all, which tests only an order. Over 9 cases, the energy of an atom's whole removal from one flat face in r²SCAN+rVV10 put 7 of 20 like pairs (35%) in the measured order, where the mark was 75% and chance gives 50%. So these energies alone don't tell which oxides an acid etches. No other acid was tested. Split afterwards, 4 of 6 pairs of one valence were right, but only 3 of the other 14. The likely reason is that these energies lack the entropy of the gas that is used up, and so favour a metal that takes more ligands.", "A search with twice the effort and another seed led DFT to a form of one of the changed surfaces over 0.1 eV lower in 11 of 46 repeated cases (by up to 1.33 eV). Those repeats were made without any deeper search. On halides, slabs with 1.5 to 2.1 times the atoms changed 12 cases' energies by 0.076 eV on average (2.1% of their mean size), and by at most 0.22. VASP, on the same structures and where it found the same total moments, changed 26 cases' energies by 0.035 eV on average (1.3% of their mean size), and by at most 0.18. A finer k-mesh changed 24 cases' energies by 0.007 eV on average (0.2% of their mean size), and by at most 0.08.", "With two or more ligands on the atom, one search alone can miss a far lower form. ", "Molecules and crystals passed our check of the changes between like cases, against measured or tabulated enthalpies, which include the vibrations that these energies lack. r²SCAN+rVV10's mean errors, with their shares of the enthalpies' mean size, were 0.17 eV (5%) for 19 sublimations of halides, 0.10 eV (9%) for 13 gaseous dimers and adducts, 0.31 eV (33%) for 9 gas reactions that each exchange two to four F for Cl (half of it from InF₃ alone) and 0.33 eV (35%) for 4 reactions that form gaseous acetylacetonates. In the first two groups its values mostly lie above the enthalpies. On r²SCAN+rVV10's structures the four shares were 4, 8, 50 and 52% in HSE06-D3(BJ); 11, 10, 39 and 46% in rev-vdW-DF2; 43, 42, 41 and 53% in RPBE; 4, 5, 35 and 24% in ωB97M-V.", "Energies are electronic ones, extrapolated to no smearing, with no zero-point, thermal or entropy terms and no spin–orbit coupling. They hold for this slab and coverage, and the slab's size wasn't varied for this case.", "These are differences between minima. No barrier was calculated, nor any decomposition of the ligands, and each gas is the one written molecule, though some would condense or form larger ones."], "values": [{"quantity": "energy to take up the last ligand from its acid", "definition": "[the starting surface] + Hhfac → [the surface with 1 hfac on its La atom and 1 H on its O atoms]", "eV": {"r²SCAN+rVV10": -2.38, "HSE06-D3(BJ)": -2.34, "rev-vdW-DF2": -1.91, "RPBE": -0.55, "ωB97M-V": -2.45}, "agreement": "The 4 methods with dispersion agree on the sign, and span 0.54 eV, or 23% of r²SCAN+rVV10's value. RPBE, without dispersion, has the same sign as r²SCAN+rVV10."}], "states": {"about": "All of these are r²SCAN+rVV10's, unless a key names another method. An atom's number is its place in the cell, and a bonded neighbour is any atom within about 1.3 times the sum of the covalent radii. A slab's gap and edges are those of the whole thin slab at its k-points, surface states and underside included, so they aren't the material's own. Those points omit Γ, so they can overstate even the slab's gap, and serve only to compare states. The dipole is the whole cell's, and is positive where its positive end is on top. Numbers differ from state to state. Positions are those of the reacting atom, its ligands and their bonded neighbours, or of the atoms around a vacancy, with the vacuum along +z.", "each": [{"state": "the starting surface", "formula": "La₃₆O₅₄", "bonded_neighbours_Å": {"La78": "O87 2.35, O90 2.35, O86 2.35, O69 2.72, O70 2.72, O72 2.72"}, "bonds_that_tie_it_to_the_surface_Å": {"La78": [2.35, 2.35, 2.35, 2.72, 2.72, 2.72]}, "bader_charges_e": {"La78": 2.09}, "gap_eV": {"r²SCAN+rVV10": 4.45, "HSE06-D3(BJ)": 5.39}, "band_edges_from_the_vacuum_eV": {"r²SCAN+rVV10": {"highest_filled": -5.74, "lowest_empty": -1.29}, "HSE06-D3(BJ)": {"highest_filled": -6.37, "lowest_empty": -0.98}}, "dipole_e_Å": 0.01, "positions_Å": "O69 0.00 6.80 14.16; O70 1.96 10.20 14.16; O72 3.92 6.80 14.16; La78 1.96 7.94 15.67; O86 1.96 5.67 16.27; O87 0.00 9.07 16.27; O90 3.92 9.07 16.27"}, {"state": "the surface with 1 hfac on its La atom and 1 H on its O atoms", "formula": "La₃₆C₅H₂O₅₆F₆", "other_starts_relaxed_by_dft_lie_higher_by_eV": [0.02, 0.02, 0.02], "bonded_neighbours_Å": {"La78": "O86 2.30, O90 2.34, O87 2.35, O72 2.59, O103 2.77, O69 2.95, O70 3.06", "H105": "O88 0.96"}, "bonds_that_tie_it_to_the_surface_Å": {"La78": [2.3, 2.34, 2.35, 2.59, 2.95, 3.06]}, "ligands'_bonds_to_metal_atoms_Å": ["hfac: O91–La75 2.82, O91–La76 2.73, F95–La73 2.81, F101–La74 2.82, O103–La75 2.83, O103–La78 2.77"], "rise_from_its_starting_place_Å": 0.05, "bader_charges_e": {"La78": 2.11, "O91": -1.25, "O103": -1.25, "sum over the ligands": -0.91}, "gap_eV": {"r²SCAN+rVV10": 2.27, "HSE06-D3(BJ)": 3.28}, "band_edges_from_the_vacuum_eV": {"r²SCAN+rVV10": {"highest_filled": -5.69, "lowest_empty": -3.42}, "HSE06-D3(BJ)": {"highest_filled": -6.32, "lowest_empty": -3.04}}, "dipole_e_Å": -0.03, "positions_Å": "O69 -0.05 6.45 14.15; O70 2.28 10.49 14.19; O72 3.91 6.88 14.23; La73 -3.91 11.33 15.74; La74 -0.01 4.56 15.76; La75 -1.97 7.91 15.72; La76 -0.13 11.36 15.63; La78 2.03 7.85 15.71; O86 2.05 5.61 16.23; O87 0.07 9.07 15.25; O88 1.92 12.44 16.77; O90 3.91 9.04 16.41; O91 -1.37 9.93 17.60; C92 -1.98 9.34 18.52; C93 -3.02 10.19 19.30; F94 -2.41 10.81 20.32; F95 -3.57 11.15 18.53; F96 -4.02 9.46 19.80; C97 -1.81 8.03 18.96; C98 -0.76 7.20 18.52; C99 -0.59 5.87 19.30; F100 -1.76 5.35 19.71; F101 0.03 4.94 18.56; F102 0.17 6.08 20.39; O103 0.07 7.44 17.63; H104 -2.47 7.65 19.73; H105 1.91 12.48 17.73"}, {"state": "Hhfac", "formula": "C₅H₂O₂F₆", "bonded_neighbours_Å": {"H1": "O14 1.01"}, "bader_charges_e": {"H1": 0.65, "O14": -1.16}}]}, "run_times": ["r²SCAN+rVV10 relaxation in our DFT code, with the learned potential PET-MAD choosing the steps, 5 runs (90 to 105 atoms): 78 to 548 s each on 16 vCPUs (AMD EPYC, Intel Xeon).", "r²SCAN+rVV10 single point in our DFT code, with a search for lower electronic states, 5 runs (90 to 105 atoms): 175 to 682 s each on 16 vCPUs (AMD EPYC, Intel Xeon).", "search for low forms with the learned potential PET-MAD and D3(BJ), 4 runs (92 to 105 atoms): 1,470 to 3,362 s each on 16 vCPUs (AMD EPYC, Intel Xeon).", "search for low forms with the learned potential PET-MAD and D3(BJ) (90 atoms): 1,950 s on 32 vCPUs (AMD EPYC).", "rev-vdW-DF2 single point in our DFT code, with a search for lower electronic states, 2 runs (90 to 105 atoms): 117 to 236 s each on 16 vCPUs (AMD EPYC).", "RPBE single point in our DFT code, with a search for lower electronic states, 2 runs (90 to 105 atoms): 113 to 237 s each on 16 vCPUs (AMD EPYC, Intel Xeon).", "HSE06-D3(BJ) single point in our DFT code, with a search for lower electronic states (90 atoms): 36 s on one H200.", "ωB97M-V single point in our DFT code, with a search for lower electronic states (90 atoms): 90 s on one H200.", "HSE06-D3(BJ) single point in our DFT code, with a search for lower electronic states (105 atoms): 1,874 s on 16 vCPUs (AMD EPYC).", "a run of our DFT code that needed more memory (105 atoms): 3,083 s on 16 vCPUs (AMD EPYC 9755).", "ωB97M-V single point in our DFT code, with a search for lower electronic states (105 atoms): 109 s on one H100.", "search for a molecule's low forms with the learned potential OrbMol-v2 (15 atoms): 82 s on 8 vCPUs (AMD EPYC).", "r²SCAN+rVV10 relaxation of a molecule in our DFT code, with the learned potential OrbMol-v2 choosing the steps (15 atoms): 27 s on 16 vCPUs (AMD EPYC).", "r²SCAN+rVV10 single point of a molecule in our DFT code, with a search for lower electronic states (15 atoms): 29 s on 16 vCPUs (AMD EPYC).", "rev-vdW-DF2 single point of a molecule in our DFT code, with a search for lower electronic states (15 atoms): 20 s on 16 vCPUs (AMD EPYC).", "RPBE single point of a molecule in our DFT code, with a search for lower electronic states (15 atoms): 13 s on 16 vCPUs (AMD EPYC).", "HSE06-D3(BJ) single point of a molecule in our DFT code, with a search for lower electronic states (15 atoms): 19 s on one H200.", "ωB97M-V single point of a molecule in our DFT code, with a search for lower electronic states (15 atoms): 22 s on one H200."]}